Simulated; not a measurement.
{"formula": "BaMoO4", "space_group": "I4_1/a", "property": "the elastic constants, and the bulk, shear and Young's moduli", "method": {"name": "small strains, starting from the crystal as relaxed in r²SCAN+D3", "program": "our DFT code", "run_in": "r²SCAN+D3", "as_run": ["Our DFT code strained the relaxed crystal, in r²SCAN+D3."], "in_general": "The cell is strained slightly along each independent direction, its atoms are relaxed, and the elastic constants are read from the stresses, in the ground state's own method and magnetic order. The moduli are Hill's means for a dense polycrystal at 0 K. They say how a perfect crystal gives at first, and nothing of when it yields or breaks. Our DFT code, VASP or ABINIT gives the forces and stresses, and our own scripts fit the constants to them. Outside our DFT code they also relax the atoms, and they correct VASP's stress for its cutoff."}, "notes": ["Our DFT code strained the relaxed crystal, in r²SCAN+D3."], "structure": {"origin_choice": 2, "cell": {"a": 5.595, "c": 12.689}, "sites": [["Ba", "4a", 0, 0.25, 0.125], ["Mo", "4b", 0, 0.25, 0.625], ["O", "16f", 0.1225, 0.0177, 0.7029]], "relaxed_in": "r²SCAN+D3", "starting_structure": "a measured one from the Crystallography Open Database"}, "values": {"bulk_modulus_in_GPa": 66, "shear_modulus_in_GPa": 26, "Young's_modulus_in_GPa": 70}, "notes_on_the_results": {"notes": ["Elastic constants in GPa (atoms relaxed under strains of about 1%, x along a and y in the plane of a and b): C₁₁ = 101, C₁₂ = 59.8, C₁₃ = 47.0, C₃₃ = 88.2, C₄₄ = 29.6, C₆₆ = 36.2, C₁₆ = −12.2.", "A polycrystal, by Hill's mean: bulk modulus 65.9 GPa, shear modulus 26.3 GPa, Young's modulus 69.8 GPa, Poisson's ratio 0.32."]}, "run_times": {"this_calculation": ["Our DFT code, r²SCAN+D3 relaxation in a fixed cell for the elastic constants, 5 runs (12 atoms, 128 k-points): from 9 s (2 steps) to 42 s (7 steps) on 16 vCPUs (AMD EPYC), summing to 2.6 min."]}}